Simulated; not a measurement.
{"formula": "SrCaAu4Sn2", "space_group": "R-3m", "property": "plasma frequency and Fermi velocity", "method": {"name": "r²SCAN", "program": "The DFT code and BoltzTraP2 26.3.1", "known_error": "In our tests on 28 metals, its plasma frequencies missed the measured ones by 13% in the median and were mostly too high, most of all in the magnets Fe and FeSn, at 1.7 and 2.6 times the measured."}, "notes": ["BoltzTraP2 interpolated the bands from 968 irreducible k-points. The sums over the Fermi surface are at 300 K, without spin–orbit coupling. The plasma frequency is Drude's, unscreened. All electrons are taken to have one mean free path λ, which isn't calculated. Correlations that make electrons heavier are left out."], "values": {"plasma_frequency_eV": 4.85, "rms_fermi_velocity_1e5_m_per_s": 7.63, "resistivity_times_mean_free_path_1e-16_ohm_m2": 16.7, "lowest_plasma_frequency_eV": 4.13, "highest_plasma_frequency_eV": 5.17, "resistivity_times_mean_free_path_along_best_axis_1e-16_ohm_m2": 14.8, "resistivity_times_mean_free_path_along_worst_axis_1e-16_ohm_m2": 22.3}, "structure": {"cell": {"a": 4.904, "c": 26.599}, "sites": [["Sr", "3a", 0, 0, 0], ["Ca", "3b", 0, 0, 0.5], ["Au", "6c", 0, 0, 0.1285], ["Au", "6c", 0, 0, 0.3909], ["Sn", "6c", 0, 0, 0.2447]], "relaxed_in": "r²SCAN", "starting_structure": "a calculated one from the Alexandria database"}, "ground_state": {"method": "r²SCAN", "program": "dft", "energy_above_hull_meV_per_atom": 84, "magnetic_order": "none"}, "notes_on_the_results": {"notes": ["The plasma frequency is 5.17 eV in the ab plane and 4.13 along c, with a root mean square of 4.85. On their own k-mesh, these sums have 0.36 states per eV and atom at the Fermi level.", "The resistivity times λ is 14.8 × 10⁻¹⁶ Ω m² in the ab plane and 22.3 along c, with a harmonic mean of 16.7."]}, "run_times": {"this_property": ["r²SCAN single point with band energies (8 atoms, 256 k-points, bands at 50 k-points): 20 s on 4 vCPUs (AMD EPYC).", "r²SCAN single point with band energies, 6 runs (8 atoms, 256 k-points): from 8 s (bands at 132 k-points) to 20 s (bands at 968 k-points) on 16 vCPUs (AMD EPYC), summing to 83 s.", "BoltzTraP2, band interpolation and Boltzmann transport, 4 runs (8 atoms, 7 bands): from 9 s (50 irreducible k-points) to 17 s (968 irreducible k-points) on 4 vCPUs (AMD EPYC), summing to 52 s.", "Together these used 27 vCPU-minutes."]}}